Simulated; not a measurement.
{"formula": "La5Ir2Au2", "space_group": "Cmce", "property": "plasma frequency and Fermi velocity", "method": {"name": "r²SCAN", "program": "The DFT code and BoltzTraP2 26.3.1", "known_error": "In our tests on 28 metals, its plasma frequencies missed the measured ones by 13% in the median and were mostly too high, most of all in the magnets Fe and FeSn, at 1.7 and 2.6 times the measured."}, "notes": ["BoltzTraP2 interpolated the bands from 1332 irreducible k-points. The sums over the Fermi surface are at 300 K, without spin–orbit coupling. The plasma frequency is Drude's, unscreened. All electrons are taken to have one mean free path λ, which isn't calculated. Correlations that make electrons heavier are left out."], "structure": {"cell": {"a": 15.47, "b": 7.895, "c": 8.049}, "sites": [["La", "4a", 0, 0, 0], ["La", "16g", 0.1269, 0.1691, 0.3308], ["Ir", "8f", 0, 0.1342, 0.6315], ["Au", "8d", 0.208, 0, 0]], "relaxed_in": "r²SCAN", "starting_structure": "a calculated one from the Alexandria database"}, "values": {"plasma_frequency_eV": 2.34, "rms_fermi_velocity_1e5_m_per_s": 2.39, "resistivity_times_mean_free_path_1e-16_ohm_m2": 24.3, "lowest_plasma_frequency_eV": 1.98, "highest_plasma_frequency_eV": 2.65, "resistivity_times_mean_free_path_along_best_axis_1e-16_ohm_m2": 20.9, "resistivity_times_mean_free_path_along_worst_axis_1e-16_ohm_m2": 29.9}, "ground_state": {"method": "r²SCAN", "program": "dft", "energy_above_hull_meV_per_atom": 39, "magnetic_order": "none"}, "notes_on_the_results": {"notes": ["The plasma frequency is 2.65 eV along c, 2.33 along b and 1.98 along a, with a root mean square of 2.34. On their own k-mesh, these sums have 1.00 states per eV and atom at the Fermi level.", "The resistivity times λ is 20.9 × 10⁻¹⁶ Ω m² along c, 23.7 along b and 29.9 along a, with a harmonic mean of 24.3."]}, "run_times": {"this_property": ["r²SCAN single point with band energies, 10 runs (18 atoms, 90 k-points): from 28 s (bands at 36 k-points) to 4.2 min (bands at 666 k-points) on 16 vCPUs (Intel Xeon), summing to 22 min.", "BoltzTraP2, band interpolation and Boltzmann transport, 5 runs (18 atoms, 11 bands): from 2 s (207 irreducible k-points) to 9 s (1,332 irreducible k-points) on 4 vCPUs (AMD EPYC), summing to 20 s.", "Together these used 5.8 vCPU-hours."]}}